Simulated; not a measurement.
{"formula": "Mg(BF4)F", "space_group": "C2/c", "property": "Seebeck coefficient against doping and temperature", "of": {"carriers": "electrons"}, "method": {"name": "Boltzmann equation at a constant relaxation time, on HSE06's bands with spin–orbit coupling, as our own script fitted them to its levels and r²SCAN's", "program": "The DFT code and BoltzTraP2 26.3.1", "known_error": "In our only tests with gaps over 1 eV in r²SCAN, on three oxides and TiCoSb, whose gaps reach 2.2 eV, it fell short of all 14 measured coefficients, typically by a third."}, "notes": ["BoltzTraP2 interpolated the bands from 117 k-points that symmetry leaves distinct, and misses further points near the edges by about 1 meV.", "Each mass is that of one parabolic band with as many electrons and the same conductivity or Seebeck coefficient.", "The values without an axis are for grains of all orientations side by side. In so low a symmetry the axes are the conductivity's principal ones, which are found anew at each doping and temperature.", "While one sign of carrier conducts, the coefficient depends on how the relaxation time changes with energy, and not on its length. The second set of values has scattering in proportion to the density of states, which in doped crystals missed measurements by more, nearly always falling short, and sometimes had the wrong sign.", "The highest power factor is sought among the dopings of 10¹⁷ to 10²¹ per cm³ that give the coefficient the carriers' own sign, and leave the Fermi level within 0.5 eV of the gap.", "Doping only moves the Fermi level in the static crystal's bands, which is crude at 10²¹ per cm³. Phonon drag and polarons are left out, and whether the crystal can be so doped or so heated isn't calculated.", "The remaining notes are on the crystal's structure and ground state.", "The gap of a halide in r²SCAN is typically 25 to 35% too narrow, by our tests."], "caution": "Some of these results are doubtful; see the notes after them.", "values": {"net_doping_per_cm3": [1e+18, 1e+19, 1e+20, 1e+21], "seebeck_coefficient_microvolt_per_K": {"300 K": [-430, -237, -82, null], "600 K": [-520, -324, -144, null], "900 K": [-573, -376, -188, null]}, "seebeck_coefficient_with_scattering_by_density_of_states_microvolt_per_K": {"300 K": [-381, -194, -57, null], "600 K": [-473, -278, -108, null], "900 K": [-526, -329, -147, null]}, "seebeck_coefficient_by_axis_microvolt_per_K": {"best conducting": {"300 K": [-430, -237, -82, null], "600 K": [-520, -324, -144, null], "900 K": [-573, -376, -188, null]}, "second": {"300 K": [-430, -237, -82, null], "600 K": [-520, -323, -143, null], "900 K": [-572, -375, -187, null]}, "third": {"300 K": [-430, -237, -83, null], "600 K": [-520, -324, -144, null], "900 K": [-573, -376, -188, null]}}, "conductivity_over_relaxation_time_1e18_per_ohm_m_s": {"300 K": [0.046, 0.46, 4.5, null], "600 K": [0.045, 0.45, 4.5, null], "900 K": [0.045, 0.45, 4.4, null]}, "conductivity_over_relaxation_time_by_axis_1e18_per_ohm_m_s": {"best conducting": {"300 K": [0.047, 0.47, 4.6, null], "600 K": [0.046, 0.46, 4.6, null], "900 K": [0.046, 0.46, 4.5, null]}, "second": {"300 K": [0.046, 0.46, 4.5, null], "600 K": [0.045, 0.45, 4.5, null], "900 K": [0.045, 0.45, 4.4, null]}, "third": {"300 K": [0.045, 0.44, 4.4, null], "600 K": [0.044, 0.44, 4.4, null], "900 K": [0.044, 0.44, 4.3, null]}}, "fermi_level_above_the_conduction_band_bottom_eV": {"300 K": [-0.06, 0.0, 0.12, null], "600 K": [-0.18, -0.06, 0.11, null], "900 K": [-0.32, -0.14, 0.08, null]}, "conductivity_mass_in_electron_masses": {"300 K": [0.62, 0.62, 0.63, null], "600 K": [0.62, 0.62, 0.63, null], "900 K": [0.63, 0.63, 0.64, null]}, "seebeck_mass_in_electron_masses": {"300 K": [0.61, 0.61, 0.62, null], "600 K": [0.61, 0.61, 0.62, null], "900 K": [0.62, 0.62, 0.62, null]}, "highest_power_factor_over_relaxation_time_1e10_W_per_m_K2_s": {"300 K": 3.3, "600 K": 9.3, "900 K": 17}, "doping_at_that_power_factor_per_cm3": {"300 K": 4e+19, "600 K": 1e+20, "900 K": 2e+20}, "seebeck_coefficient_at_that_power_factor_microvolt_per_K": {"300 K": -130, "600 K": -131, "900 K": -136}, "gap_of_these_bands_eV": 9.92}, "structure": {"cell": {"a": 7.327, "b": 7.101, "c": 7.19, "beta": 119.55}, "sites": [["Mg", "4a", 0, 0, 0], ["B", "4e", 0, 0.3886, 0.25], ["F", "4e", 0, 0.9233, 0.25], ["F", "8f", -0.0049, 0.2749, 0.0875], ["F", "8f", 0.1786, 0.5019, 0.3365]], "relaxed_in": "r²SCAN", "starting_structure": "a calculated one from the Alexandria database"}, "ground_state": {"method": "r²SCAN", "program": "dft", "energy_above_hull_meV_per_atom": 16, "magnetic_order": "none"}, "notes_on_the_results": {"notes": ["The bands are r²SCAN's, corrected by a fit to HSE06's own levels at 44 k-points. Near the edges the fit misses a point that is left out of it by about 1 meV, on average.", "The bands have a gap of 9.92 eV, against a gap of 8.48 eV in r²SCAN with spin–orbit coupling.", "Within 0.3 eV of their bottom, the conduction bands have minima at Γ (one valley).", "A null Seebeck coefficient at one doping is where the Fermi level would lie over 0.5 eV beyond the gap, which wasn't calculated."]}, "run_times": {"this_property": ["r²SCAN+SOC single point with band energies, 4 runs (14 atoms, 64 k-points): from 7 s (bands at 13 k-points) to 19 s (bands at 82 k-points) on 16 vCPUs (AMD EPYC), summing to 50 s.", "Gaussian-process model of a hybrid's correction to the bands, 3 runs: 1 s each on 4 vCPUs (Intel Xeon), summing to 3 s.", "HSE06+SOC single point with band energies, 2 runs (14 atoms, 32 k-points, light settings): 52 s (bands at 13 k-points) and 56 s (bands at 18 k-points) on 16 vCPUs (AMD EPYC).", "BoltzTraP2, band interpolation and Boltzmann transport (14 atoms, 7 bands, 117 irreducible k-points): 6 s on 4 vCPUs (Intel Xeon).", "BoltzTraP2, band interpolation and search for valleys (14 atoms, 7 bands, 117 irreducible k-points): 3 s on 4 vCPUs (Intel Xeon).", "Together these used 43 vCPU-minutes."]}}